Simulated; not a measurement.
{"formula": "BaYAuTeSe2", "space_group": "Cmcm", "property": "band gap", "method": {"name": "HSE06, without phonons or spin–orbit coupling, but for the values that name the coupling", "program": "dft", "known_error": "In our tests on 150 semiconductors to which it gave 1 to 4 eV, HSE06 missed the measured gap by 0.3 eV on average, and was up to about 1 eV too narrow in ionic ones."}, "notes": ["HSE06's band edges were sought on its k-mesh, at points where the ground state's bands lie at or near their edges, and where its own levels pointed to a narrower gap. So a place that symmetry doesn't fix is usually taken from those bands, and is only rough.", "The change that spin–orbit coupling makes to the gap is from HSE06 made self-consistent with it.", "In our tests on 16 gaps under 4 eV, HSE06 with the coupling was 0.2 eV narrower than measured on average, and it can be 1 eV narrower in an ionic crystal.", "Coordinates of k are in the reciprocal axes of the conventional cell."], "values": {"band_gap_eV": 1.56, "gap_type": "indirect", "valence_top_at": "Γ", "conduction_bottom_at": "near k = (0, 0.67, 0)", "least_direct_gap_eV": 1.6, "least_direct_gap_at": "near k = (0, 0.67, 0)", "band_gap_with_spin_orbit_eV": 1.44, "least_direct_gap_with_spin_orbit_eV": 1.5}, "structure": {"cell": {"a": 4.258, "b": 14.599, "c": 11.135}, "sites": [["Ba", "4c", 0, 0.2262, 0.25], ["Y", "4a", 0, 0, 0], ["Au", "4c", 0, 0.5312, 0.25], ["Te", "4c", 0, 0.91, 0.25], ["Se", "8f", 0, 0.3692, 0.5547]], "relaxed_in": "r²SCAN+rVV10", "starting_structure": "a calculated one from the Open Quantum Materials Database"}, "ground_state": {"method": "r²SCAN+rVV10", "program": "dft", "energy_above_hull_meV_per_atom": 96, "band_gap_eV": 1.16, "band_gap_with_spin_orbit_eV": 1.06, "magnetic_order": "none"}, "notes_on_the_results": {"notes": ["At their nearest, the two edges' k-points lie 0.29 Å⁻¹ apart."]}, "run_times": {"this_property": ["HSE06 single point with band energies, 3 runs (12 atoms): from 12 s (12 k-points, bands at 1 k-point) to 40 s (81 k-points, bands at 4 k-points) on 16 vCPUs (AMD EPYC), summing to 89 s.", "HSE06+SOC single point with band energies (12 atoms, 12 k-points, bands at 1 k-point): 40 s on 32 vCPUs (AMD EPYC).", "Together these used 45 vCPU-minutes."]}}